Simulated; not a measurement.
{"formula": "FrLiAm2O4", "space_group": "Cmcm", "property": "orbital make-up of the electronic states", "method": {"name": "r²SCAN, with Löwdin's projections of the states", "program": "our DFT code", "known_error": "In our tests on 61 crystals, our DFT code and VASP agreed within 0.05 eV on a centre and 1 point on a share nine times in ten, but another choice of orbitals often changes a share by 10 to 60% of itself, and typically moves a centre by 0.1 eV, or by 0.3 for an early metal's d and 0.7 for a metal's p."}, "notes": ["Our DFT code projects the states on free atoms' orbitals, made orthogonal by Löwdin's method, and our own script averages over energy, so counts and shares are approximate.", "A shell's centre is the mean energy of the middle 80% of its filled states, over all its element's atoms, and its marks are the means around their 10% and 90% points. Its count includes its share of the bonds, so a formally empty shell has one too.", "What a shell has below the lowest energy that is counted, as in the 2s bands of N, O and F, is left out, so its count can be short.", "Energies are from the Fermi level, and states are counted down to −12 eV. A shell may have gaps between its marks, so its centre is a mean and needn't be a level. Weight in a distant band can pull a mark far out, and the centre too.", "In reality the 5f states of Am are much changed by spin–orbit coupling and by correlation, which are left out, so their figures are only a rough guide.", "Densities of states are of both spins, and are converged to about 5%, except beside narrow peaks and in dips. Those at the Fermi level are averaged over about 0.1 eV, so beside a steep edge they take in its tail.", "The empty d shell of Fr isn't projected on, though those of Ca, Sr and Ba are. So the other atoms' figures take in part of that weight, and can read up to about a fifth higher than they would beside one of those three.", "The rest of the states lies in shells that aren't named, such as most elements' outer s, or in no orbital, as between the atoms. Most metals' empty p shells aren't projected on, so their neighbours' counts and shares take in part of that weight.", "The d shell of Am is wide enough to take in part of the neighbours' states, so its weight in the filled states and at the Fermi level can be too high.", "The remaining notes are on the crystal's structure and ground state.", "Nearly all the compounds of Am and Fr from which the hull is built are copies of like elements' compounds, so a missing competing phase is likelier than usual.", "A partly filled 5f shell has several states in r²SCAN, and a calculation can end in one that is up to 0.1 eV per atom above the lowest, with another gap and another ranking of the magnetic orders. In our tests, r²SCAN's volumes for metals with moments on americium ran from 4 to 15% too large. In our tests against measurement, r²SCAN bound trivalent americium too weakly, by about 0.8 eV for each Am atom, and tetravalent by 0.4. So it can make americium divalent where it really isn't.", "The ground state's moments on americium are the spins alone, without the orbital moments that spin–orbit coupling brings. In trivalent americium, the usual kind, the orbital moment cancels the spin, so americium may really have no moment.", "DFT can miss strong correlation in the 5f bands of americium, so the real states at the Fermi level may be quite different.", "Without a U, r²SCAN can turn an insulating oxide or halide with moments into a metal.", "r²SCAN can give a metal moments that are too large, or that the real one lacks, and can choose the wrong order."], "values": {"filled_shells": {"Am 6d": {"electrons_per_atom": 1.3, "centre_eV": -4.27, "lower_mark_eV": -6.5, "upper_mark_eV": -2.3}, "Am 5f": {"electrons_per_atom": 6.3, "centre_eV": -1.0, "lower_mark_eV": -2.8, "upper_mark_eV": -0.3}, "O 2p": {"electrons_per_atom": 4.9, "centre_eV": -3.77, "lower_mark_eV": -4.9, "upper_mark_eV": -2.7}}, "states_at_the_fermi_level_per_eV_per_atom": 0.23, "mean_states_per_eV_per_atom_in_ranges_from_the_fermi_level": {"−1.5 to 0 eV": 1.0, "−0.3 to 0 eV": 0.55, "0 to 0.3 eV": 0.39, "0 to 1.5 eV": 0.17}, "shares_at_the_fermi_level_percent": {"Am 5f": 81, "O 2p": 11, "Am 6d": 5, "the rest": 3}, "states_at_the_fermi_level_per_eV_per_atom_of_its_element": {"Am 6d": 0.043, "Am 5f": 0.74, "O 2p": 0.05}}, "structure": {"cell": {"a": 3.639, "b": 12.317, "c": 11.917}, "sites": [["Fr", "4c", 0, 0.1002, 0.25], ["Li", "4c", 0, 0.8209, 0.25], ["Am", "8f", 0, 0.3682, 0.0551], ["O", "4a", 0, 0, 0], ["O", "4c", 0, 0.3856, 0.25], ["O", "8f", 0, 0.2387, 0.5955]], "relaxed_in": "r²SCAN", "starting_structure": "a guess, made by putting other elements into another crystal's structure, with its cell estimated from like compounds, by learned potentials and a fit to DFT's volumes"}, "ground_state": {"method": "r²SCAN", "program": "our DFT code", "energy_above_hull_meV_per_atom": 0, "magnetic_order": "ferromagnetic"}, "notes_on_the_results": {"notes": ["Within 1.5 eV of the Fermi level the density of states, per eV and atom and averaged over about 0.1 eV, is highest (1.69) at −0.95 eV. It stays above half of that from −1.38 to −0.48 eV. Unaveraged, it is under 0.002, as in a gap or a very light band, from about +0.83 to +1.63 eV."]}, "run_times": {"this_property": ["Our DFT code, r²SCAN single point with density of states (16 atoms, 300 k-points, 2,166-point k-mesh for the density of states, spin-polarised): 4.3 min on 16 vCPUs (Intel Xeon)."]}}